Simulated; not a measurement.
{"formula": "PbPd2O4", "space_group": "I4_1/a", "property": "magnetic ground state among collinear orders", "method": {"name": "r²SCAN", "program": "dft", "known_error": "On oxides and halides that come out as metals without a U in our tests, it told rightly whether a magnet has a net moment or is an antiferromagnet in 25 of 44, and gave moments to 32 of 38 that have no magnetic order. Its competing phases and elements may have used one too. Put on one zero, their energies agreed within 0.13 meV per atom in nine of ten, but about one magnetic run in fifty ended in another state."}, "notes": ["The values leave out spin–orbit coupling."], "caution": "Some of these results are doubtful; see the notes after them.", "values": {"magnetic_order": "none", "kind_of_order_is_decided_in_this_method": true, "net_moment_μB_per_formula_unit": 0.0}, "structure": {"origin_choice": 2, "cell": {"a": 5.83, "c": 10.066}, "sites": [["Pb", "4a", 0, 0.25, 0.125], ["Pd", "8d", 0, 0, 0.5], ["O", "16f", 0.1612, 0.0532, 0.3265]], "relaxed_in": "r²SCAN", "starting_structure": "a calculated one from the Materials Project"}, "ground_state": {"method": "r²SCAN", "program": "dft", "energy_above_hull_meV_per_atom": 1}, "notes_on_the_results": {"notes": ["Learned potentials relaxed some other structures of this formula and put them higher, and DFT didn't calculate them, so one may still be lower.", "No lower state came from starting with parallel or opposed spins. The first, coarse run had moments, which died in the relaxation."]}}